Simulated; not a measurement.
{"formula": "ScTaO4", "space_group": "P2/c", "property": "point defect", "of": {"defect": "Cl on O's site", "site": ["O", "4g", 0.2358, 0.1159, 0.5944]}, "method": {"name": "HSE06 supercell at one k-point, with the atoms relaxed from where r²SCAN left them after a search in PBEsol, and corrected for its size, with r²SCAN's changes of energy in a larger supercell of 240 atoms", "program": "VASP 6.6.1, with our DFT code for the band gap and the permittivities, and pydefect 0.10.1 for the correction", "known_error": "Twenty donors' levels were 0.13 eV from measured ones on average, but the eight deeper than 0.1 eV were 0.3 off and the worst 1.2; those tests had no larger supercell and no relaxation in the hybrid."}, "notes": ["Only the nearest neighbours are listed, so longer bonds may be left out. An element's sites are numbered in the order in which the structure lists them.", "In such a compound of Ta, HSE06's gap may be too wide as well as too narrow, and the levels' depths err with it.", "The remaining notes are on the crystal's structure and ground state.", "In a wide-gap oxide of Ti, V, Nb, Ta, Mo or W, the gap in r²SCAN is typically 0 to 15% below the measured edge of absorption, by our tests."], "caution": "Some of these results are doubtful; see the notes after them.", "structure": {"cell": {"a": 4.806, "b": 5.69, "c": 5.111, "beta": 91.41}, "sites": [["Sc", "2e", 0, 0.177, 0.25], ["Ta", "2f", 0.5, 0.6777, 0.25], ["O", "4g", 0.2358, 0.1159, 0.5944], ["O", "4g", 0.2824, 0.3932, 0.0646]], "relaxed_in": "r²SCAN", "starting_structure": "a calculated one from the Materials Project"}, "values": {"host_band_gap_eV": 5.82, "stable_charges": [1, -1], "further_charges_may_be_stable": true, "transition_levels": [{"charges": "+1/-1", "above_valence_band_eV": 4.8, "below_conduction_band_eV": 1.02}]}, "ground_state": {"method": "r²SCAN", "program": "our DFT code", "energy_above_hull_meV_per_atom": 0, "magnetic_order": "none"}, "notes_on_the_results": {"notes": ["Charges from +1 to −3 were calculated, in a supercell of 96 atoms whose images lie 11.2 Å apart. There, at one mean-value k-point, away from Γ, VASP relaxed 29 defect structures with PBEsol, and then, with r²SCAN, the best at each charge that the defect held. A relaxation stops, often at its first step in the second functional, once it is predicted to gain under 4 meV more in the first or 8 meV in the second, and that gain is counted. One that runs out of steps may have up to 50 meV left. The size correction (after Kumagai and Oba) uses a static permittivity of 19 to 28 by axis. Each of two sites of O had its own search through the charges. The numbers here are for the site O1, on which the defect costs least in r²SCAN, to within 0.05 eV, at a charge of 0.", "VASP then relaxed the perfect cell and six of the defect's structures in HSE06, on the same lattice. The perfect cell's atoms moved by up to 0.01 Å, which gained 0.06 eV, and the defect's structures were given the same moves beforehand. The valence-band top is the perfect cell's highest level, moved by r²SCAN's step from its k-point to the true top. The gap of 5.82 eV is HSE06's by our DFT code on r²SCAN's structure, plus the 0.02 eV by which relaxing widened it at the cell's k-point. These values leave out spin–orbit coupling, which hardly changes the ground state's gap.", "The study in r²SCAN has these doubts. A charge more negative than −1 would be unusual for this defect, and isn't counted. Its last electrons may be trapped on the host's atoms beside it. By this method an electron also traps itself in the perfect crystal, by 0.41 eV, so no more than the rest of its depth binds it to the defect. Whether a charge more negative than −1 is stable isn't known, since that turns on an energy that this method can't give. The hybrid started only from its structures, so a level beside a charge of −2 isn't settled here either.", "With r²SCAN, VASP also relaxed the states that are stable or nearly so in a larger supercell, of 240 atoms whose images lie 15.4 Å apart, and corrected them likewise. That changed their energies by −0.04 eV at +1, −0.07 eV at 0, +0.01 eV at −1 and +0.12 eV at −2. HSE06 wasn't run in that cell, and its energies at those charges are given the same changes. A still larger cell might move a level by up to as much again, either way.", "As the Fermi level rises through the gap, the defect's charge seems to go from +1 to −1, then −3. (+1/−1) lies 4.80 eV above the valence-band top and 1.02 eV below the conduction-band bottom. It takes more than one electron at once, but there the charge 0 lies 0.05 eV higher, so near that a negative U isn't shown. (−1/−3) isn't settled, and came out 5.34 eV above the valence-band top and 0.48 eV below the conduction-band bottom. It takes more than one electron at once, but there the charge −2 lies 0.01 eV higher, so near that a negative U isn't shown.", "Counting from the valence-band top, the study from r²SCAN's energies, in HSE06's gap of 5.80 eV on r²SCAN's structure, has (+1/0) at 4.63 eV; (0/−1) unsettled at 4.94 eV; (−1/−2) at 5.21 eV. That study's energy at a charge of 0 isn't plain r²SCAN's, whose self-interaction tends to spread a carrier. The trapped electron's energy is taken from its orbital, as calculated in the same structure without that carrier. Not all of that study's levels are settled.", "At a charge of +1, it has 1 Ta at 2.38 Å, 2 Sc at 2.42 to 2.45 Å and 5 O at 2.82 to 2.90 Å, where O had 1 Ta at 1.89 Å, 2 Sc at 2.10 to 2.18 Å and 5 O at 2.79 to 3.06 Å. At a charge of −1, it has 1 Ta at 2.39 Å, 2 Sc at 2.44 Å and 5 O at 2.84 to 2.92 Å, where O had 1 Ta at 1.89 Å, 2 Sc at 2.10 to 2.18 Å and 4 O at 2.79 to 2.96 Å. At a charge of −3, it has 1 Ta at 2.41 Å, 2 Sc at 2.44 Å and 6 O at 2.85 to 2.91 Å, where O had 1 Ta at 1.89 Å, 2 Sc at 2.10 to 2.18 Å and 6 O at 2.79 to 3.06 Å.", "The defect's own relaxation in HSE06 gained 0.01 eV at +1, 0.01 eV at 0, 0.02 eV at −1, 0.03 eV at −2 and 0.04 eV at −3. With self-interaction taken out, the study in r²SCAN traps an electron 1.18 eV from the conduction-band bottom, at a charge of 0. Methods can differ by half an eV or more on such a carrier, even on one structure.", "The following capture's numbers are only for information, and aren't settled, since one of its two states isn't counted as stable. At a charge of −1 the defect can capture a hole from the valence-band top, which frees 4.75 eV. The atoms then move, by 2.9 amu^½ Å in mass-weighted distance, and give 1.01 eV to phonons, so the emission peaks at 3.74 eV. Of that relaxation, 0.26 eV is the correction for the cell's size, mostly for the ions' polarisation beyond it. The motion and its forces are only those within the cell. By the forces that set off that motion, the phonons' mean energy is 71 meV, and so the Huang–Rhys factor is 14. That makes the band 0.63 eV wide at half its height in the cold, and 0.67 eV at 300 K. The two states' parabolas cross 3.5 eV up, which is the classical barrier to capture without light. Any error in HSE06's gap passes into these energies. This capture is at the level (0/−1), 4.75 eV above the valence-band top and 1.07 eV below the conduction-band bottom. That isn't among the levels above, since the state at a charge of 0 misses being stable by 0.05 eV where it comes nearest. In that state, with one unpaired electron and 56% of the atoms' spin on one Ta, it has 1 Ta at 2.37 Å, 2 Sc at 2.43 to 2.45 Å and 4 O at 2.82 to 2.88 Å, where O had 1 Ta at 1.89 Å, 2 Sc at 2.10 to 2.18 Å and 4 O at 2.79 to 3.06 Å.", "The levels on the other site are only for information, and are from r²SCAN's energies in the first supercell, counted from HSE06's valence-band top. On O2 it costs as much in mid-gap, and has (+1/0) at 4.88 eV; (0/−1) unsettled at 5.20 eV.", "The remaining notes are on the crystal's structure and ground state.", "Learned potentials relaxed some other structures of this formula and put them higher, and DFT didn't calculate them, so one may still be lower."]}, "run_times": {"this_property": ["Our DFT code, r²SCAN single point (12 atoms, 72 k-points): 14 s on 4 vCPUs (AMD EPYC 7R43).", "Our DFT code, HSE06 single point with band energies (12 atoms, 40 k-points, bands at 13 k-points): 68 s on 16 vCPUs (AMD EPYC).", "Our DFT code, r²SCAN single point with band energies (12 atoms, 144 k-points, bands at 4 k-points): 10 s on 4 vCPUs (AMD EPYC).", "Our DFT code, r²SCAN DFPT Γ-point phonons, permittivity and Born charges with their ground state (12 atoms, 72 k-points, further k-points of its own for the field's response): 18 s on 16 vCPUs (AMD EPYC).", "pydefect, finite-size charge corrections, 50 runs: 1 to 6 s each on 4 vCPUs, summing to 1.9 min.", "Its runs, timed or not, include those on the perfect crystal, and the semilocal search for the defect's structures."]}}